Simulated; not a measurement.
{"formula": "MgSbF6", "space_group": "R-3", "property": "effective masses", "method": {"name": "r²SCAN without spin–orbit coupling or phonons, as the bare bands' conductivity masses, averaged over each edge's carriers at 300 K", "program": "The DFT code and BoltzTraP2 26.3.1", "known_error": "We have no test on magnets or on bands as narrow as its holes', whose masses depend strongly on the functional, and whose real carriers often hop as small polarons."}, "notes": ["A carrier's mass is the harmonic mean over directions.", "The distance to the next band is the least at one k-point, among the states within 0.1 eV of the edge.", "The masses are averaged over magnetic domains.", "The moments are held in their order, which a real crystal may have lost at 300 K. Another order, even of nearly the same energy, can halve or double a heavy mass.", "The remaining notes are on the crystal's structure and ground state.", "r²SCAN can choose the wrong magnetic order, or give one to a crystal that really has none."], "caution": "Some of these results are doubtful; see the notes after them.", "structure": {"cell": {"a": 5.231, "c": 14.037}, "sites": [["Mg", "3a", 0, 0, 0], ["Sb", "3b", 0, 0, 0.5], ["F", "18f", 0.0051, 0.3812, 0.749]], "relaxed_in": "r²SCAN", "starting_structure": "a calculated one from the Materials Project"}, "values": {"electron_mass_mₑ": 2.0, "electron_masses_by_direction_mₑ": {"in the ab plane": 2.3, "along c": 1.6}, "electron_density_of_states_mass_mₑ": 1.8, "effective_density_of_conduction_states_at_300_K_per_cm3": 5.9e+19, "distance_to_the_next_conduction_band_of_its_spin_eV": 4.84, "hole_mass_mₑ": 6.1, "hole_masses_by_direction_mₑ": {"in the ab plane": 7.1, "along c": 4.8}, "hole_density_of_states_mass_mₑ": 6.4, "effective_density_of_valence_states_at_300_K_per_cm3": 4.1e+20, "distance_to_the_next_valence_band_of_its_spin_eV": "over 3"}, "ground_state": {"method": "r²SCAN", "program": "dft", "energy_above_hull_meV_per_atom": 132, "magnetic_order": "antiferromagnetic"}, "notes_on_the_results": {"notes": ["Holes: 7.14 mₑ in the ab plane and 4.76 along c, with a harmonic mean of 6.12. Their density-of-states mass, with all bands and valleys, is 6.40 mₑ. At the edge's own wavevector, the next band of its spin lies 4.49 eV lower. Among the states within 0.1 eV of the edge, that vertical distance falls to about 4.33 eV.", "The gap of these bands, 0.36 eV, is well under HSE06's, 1.29, so their edges may be other states than the real ones, or have other shapes.", "The magnetic cell is twice as large as the crystal's primitive cell. That folds the bands, so the next band can be the same one, brought from another wavevector.", "The remaining notes are on the crystal's structure and ground state.", "In r²SCAN, a gap as narrow as this crystal's is often half the real one, or less.", "By the formula's charges, its Sb has a partly filled s shell, so in the real crystal those ions may split into two valences, and have no moments. In our tests the lowest forms of BaBiO₃, SrBiO₃ and BiO₂ had two Bi sites and no moments."]}, "run_times": {"this_property": ["r²SCAN single point with band energies, 5 runs (16 atoms, 400 k-points, spin-polarised): from 35 s (bands at 63 k-points) to 47 s (bands at 320 k-points) on 16 vCPUs (AMD EPYC), summing to 3.5 min.", "BoltzTraP2, band interpolation and Boltzmann transport (16 atoms, 4 bands, 448 irreducible k-points): 7 s on 4 vCPUs (AMD EPYC).", "Together these used 56 vCPU-minutes."]}}